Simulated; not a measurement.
{"formula": "Cu6SnWS8", "space_group": "F-43m", "property": "vacancy", "of": {"defect": "S vacancy", "site": ["S", "16e", 0.3803, 0.3803, 0.3803], "charge": 0}, "method": {"name": "r²SCAN supercell, relaxed in a fixed cell", "program": "dft", "known_error": "In 25 pure metals the vacancy's energy was 0.3 eV from the measured one on average and up to 1.1 eV off, and five vacancies other than O's in compounds with a gap were 0.2 to 1.1 eV too low; no alloy or metallic compound was checked, and of magnetic compounds only two oxides, whose O vacancies were 0.3 and 0.9 eV too high."}, "notes": ["It is in a supercell of 64 atoms that repeats every 10.8 Å.", "In the compound the chemical potential of S is at most its element's, and wherever it is lower, the vacancy costs less by as much.", "Only the neutral defect was calculated, though in a crystal with a gap a charged one may cost less.", "An element's sites are numbered in the order in which the structure lists them.", "The values leave out spin–orbit coupling.", "The remaining notes are on the crystal's structure and ground state.", "r²SCAN puts Cu's and Ag's filled d levels too high, so such a compound's gap is typically 0.6 to 1.1 eV too narrow, and can close."], "caution": "The crystal's structure or ground state is in some doubt; see the notes after the results.", "values": {"formation_energy_with_its_atom_put_in_its_element_eV": 2.25, "the_same_with_no_atom_moved_eV": 3.15, "element_as": "orthorhombic S₈ (space group Fddd)", "change_of_net_moment_muB": 0.0}, "structure": {"cell": {"a": 10.808}, "sites": [["Cu", "24f", 0.2515, 0, 0], ["Sn", "4c", 0.25, 0.25, 0.25], ["W", "4a", 0, 0, 0], ["S", "16e", 0.3803, 0.3803, 0.3803], ["S", "16e", 0.8795, 0.8795, 0.8795]], "relaxed_in": "r²SCAN", "starting_structure": "a calculated one from the Materials Cloud three-dimensional crystals database, as copied in the data set Massive Atomic Diversity"}, "ground_state": {"method": "r²SCAN", "program": "dft", "energy_above_hull_meV_per_atom": 0, "magnetic_order": "none"}, "notes_on_the_results": {"notes": ["Of the sites that DFT relaxed, the cheapest is S1.", "Relaxing moves the nearest atoms: 3 Cu by 0.38 Å outwards; 1 Sn by 0.52 Å inwards.", "The crystal's gap in r²SCAN is 0.77 eV, and the vacancy leaves no level deep in it, and no free electrons or holes. Its filled levels lie in the valence band or near it, so any electrons that it frees lie that low, which doesn't rule out a deep donor.", "A learned potential (PET-OMat) gave DFT its first guess, and found no other low minimum by pushing the atoms around this vacancy. From the undistorted crystal, DFT reached the same energy. A further site was relaxed only with that potential, which puts S2 higher, though it can misrank them.", "The remaining notes are on the crystal's structure and ground state.", "Learned potentials relaxed some other structures of this formula and put them higher, and DFT didn't calculate them, so one may still be lower."]}, "run_times": {"this_property": ["The learned potential PET-OMat, relaxations of a supercell with a vacancy (63 atoms, 2 defect positions): 46 s on 16 vCPUs (AMD EPYC).", "r²SCAN relaxation in a fixed cell, 3 runs (3×3×3 k-mesh): from 41 s (64 atoms, 4 steps) to 67 s (63 atoms, 7 steps) on 16 vCPUs (AMD EPYC), summing to 2.7 min.", "r²SCAN single point, 6 runs (63 atoms): from 29 s (3×3×3 k-mesh) to 70 s (3×3×3 k-mesh, spin-polarised) on 16 vCPUs (AMD EPYC), summing to 5.3 min.", "r²SCAN single point (16 atoms, 108 k-points): 14 s on 4 vCPUs (AMD EPYC).", "Together these used 2.4 vCPU-hours.", "Its runs, timed or not, include those on the perfect crystal, but not any shared ones behind its element's energy."]}}